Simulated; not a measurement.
{"formula": "BaCaAu2Zn2", "space_group": "P-3m1", "property": "orbital make-up of the electronic states", "method": {"name": "r²SCAN, with Löwdin's projections of the states", "program": "our DFT code", "known_error": "In our tests on 61 crystals, our DFT code and VASP agreed within 0.05 eV on a centre and 1 point on a share nine times in ten, but another choice of orbitals often changes a share by 10 to 60% of itself, and typically moves a centre by 0.1 eV, or by 0.3 for an early metal's d and 0.7 for a metal's p."}, "notes": ["Our DFT code projects the states on free atoms' orbitals, made orthogonal by Löwdin's method, and our own script averages over energy, so counts and shares are approximate.", "A shell's centre is the mean energy of the middle 80% of its filled states, over all its element's atoms, and its marks are the means around their 10% and 90% points. Its count includes its share of the bonds, so a formally empty shell has one too.", "In our tests against measurement (in arXiv:1505.05245 and arXiv:2007.11150), r²SCAN put the d states of Zn and Cd 1.6 to 3.2 eV too high.", "Energies are from the Fermi level, and states are counted down to −12 eV, or −17 for Ba 5p and Zn 3d. A shell may have gaps between its marks, so its centre is a mean and needn't be a level. Weight in a distant band can pull a mark far out, and the centre too.", "Densities of states are of both spins, and are converged to about 5%, except beside narrow peaks and in dips. Those at the Fermi level are averaged over about 0.1 eV, so beside a steep edge they take in its tail.", "The empty d shells of Ba and Ca are projected on for the shares, and not for the counts.", "The d shells of Ba and Ca are wide enough to take in part of the neighbours' states, so their weight at the Fermi level can be too high.", "These states are calculated without spin–orbit coupling, which would split Au 5d and Ba 5p."], "caution": "Some of these results are doubtful; see the notes after them.", "values": {"filled_shells": {"Ba 5p": {"electrons_per_atom": 6.0, "centre_eV": -14.04, "lower_mark_eV": -14.2, "upper_mark_eV": -14.0}, "Au 5d": {"electrons_per_atom": 9.8, "centre_eV": -4.74, "lower_mark_eV": -5.7, "upper_mark_eV": -4.2}, "Zn 3d": {"electrons_per_atom": 10.0, "centre_eV": -7.5, "lower_mark_eV": -7.7, "upper_mark_eV": -7.2}}, "states_at_the_fermi_level_per_eV_per_atom": 0.58, "mean_states_per_eV_per_atom_in_ranges_from_the_fermi_level": {"−1.5 to 0 eV": 0.35, "−0.3 to 0 eV": 0.57, "0 to 0.3 eV": 0.52, "0 to 1.5 eV": 0.6}, "shares_at_the_fermi_level_percent": {"Ba 5d": 26, "Ca 3d": 16, "Au 5d": 2, "the rest": 56}, "states_at_the_fermi_level_per_eV_per_atom_of_its_element": {"Ba 5d": 0.9, "Ca 3d": 0.55, "Au 5d": 0.042, "Zn 3d": 0.004}}, "structure": {"cell": {"a": 4.59, "c": 8.099}, "sites": [["Ba", "1a", 0, 0, 0], ["Ca", "1b", 0, 0, 0.5], ["Au", "2d", "1/3", "2/3", 0.2946], ["Zn", "2d", "1/3", "2/3", 0.7033]], "relaxed_in": "r²SCAN", "starting_structure": "a calculated one from the Alexandria database"}, "ground_state": {"method": "r²SCAN", "program": "our DFT code", "energy_above_hull_meV_per_atom": 1, "magnetic_order": "none"}, "notes_on_the_results": {"notes": ["Within 1.5 eV of the Fermi level the density of states, per eV and atom and averaged over about 0.1 eV, is highest (0.85) at +0.45 eV. It stays above half of that from −0.38 to +1.38 eV. Within 1.5 eV of the Fermi level it is lowest (0.23) at −1.30 eV.", "The rest of the states lies in shells that aren't named, such as most elements' outer s, or in no orbital, as between the atoms. At the Fermi level it is so large that the named shells are a poor description. Most metals' empty p shells aren't projected on, so their neighbours' counts and shares take in part of that weight."]}, "run_times": {"this_property": ["Our DFT code, r²SCAN single point with density of states, 2 runs (6 atoms, 405 k-points, 2,312-point k-mesh for the density of states): 13 to 17 s each on 16 vCPUs (AMD EPYC).", "Of these, the runs added for the analysis of the shells (methods run: r²SCAN) used 3.5 vCPU-minutes.", "Of these, the runs added for the analysis of the Fermi level (methods run: r²SCAN) used 4.5 vCPU-minutes.", "A calculation may also rest on runs that weren't added for it."]}}